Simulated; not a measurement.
{"step": "Ir(CH2CHCH2)2* + H* → Ir(CH2CHCH2)* + CH3CHCH2*", "face": "Ir(100)", "about": "Part of a network of reactions for the thermal atomic layer deposition of Ir on itself. The slab was cut from the crystal at rev-vdW-DF2's lattice (a = 3.859 Å), and is 7.7 Å thick, with its lowest 60% of atoms held. In rev-vdW-DF2 its surface energy is 22% above that of the lowest face that was tried, (111). In rev-vdW-DF2's tests of this slab with Cl, CO and an adatom, a finer k-mesh than the energies' moved an energy of adsorption by up to 0.009 eV (0.5%), a wider cell (where the site was the same) by 0.02 eV (0.9%), and more held layers by 0.06 eV (3.3%), where the percentages are of those energies' mean size. This face is as it was cut. A real clean Ir(100) takes on a denser, nearly hexagonal top layer, which many adsorbates undo, and which wasn't calculated.", "method": "Plane-wave PAW DFT in our DFT code. rev-vdW-DF2 made the structures and vibrations, from starts that learned potentials proposed, and r²SCAN+rVV10, optB88-vdW and RPBE are single points on those structures. optB88-vdW is close kin to rev-vdW-DF2, so their agreement shows little, and RPBE has no dispersion, so it binds large fragments too weakly. A star marks what is adsorbed. Each fragment is alone in its cell on a clean face, where a film that grows is crowded and rough. Energies are electronic, with no zero-point energy unless they say so. The slab is Ir80, with its lowest 48 atoms held, in a cell of 1.19 nm² by 25 Å, with a dipole correction. Its k-mesh is 2×2 shifted for structures and 3×3 shifted for energies, which are extrapolated from a Gaussian smearing of 0.2 eV. Each energy had a search for lower electronic states. rev-vdW-DF2's also tested for a magnet, and the other methods have spin only where it found one. Wavenumbers are with the slab held still, so by the reduced mass the stretch of a bond to one of its atoms is too low, by up to about half where that atom is much the lighter. Reactants and products are each at their lowest found, and apart, from runs that aren't among those timed here. Atoms count as bonded within 1.22 times the sum of their covalent radii plus 0.1 Å, and hollows of different stacking aren't told apart.", "search": "The learned potential PET-MAD began 64 scans, and refined the lowest. Another learned potential climbed from 32 copies of the lowest tops. DFT tried 1 of the lowest paths, and a lower one may exist. Moves between sites and conformers are taken to be faster than the step. One calculator jumped between all these structures, which is the likely cause of any warning on its trajectory's energy.", "known_errors": ["Against 15 barriers of small molecules on Ru, Rh, Ir and NiAl, derived from measurements (three are those of functionals that match molecular beams, one of them RPBE), the mean absolute error was 0.41 eV (46% of the mean size) in rev-vdW-DF2, 0.50 (55%) in r²SCAN+rVV10, 0.35 (39%) in optB88-vdW and 0.16 (18%) in RPBE. On average rev-vdW-DF2 put the 7 from the gas 0.56 eV (77%) too low, the 5 splittings on the surface 0.29 eV (31%) too low and the 3 recombinations 0.28 eV (22%) too high. In rev-vdW-DF2, 29 differences between them of over 0.2 eV (0.87 on average) were 58% off, and 86% had the right sign. So rev-vdW-DF2 missed our pass mark (0.2 eV and 25%, with differences under 50% off and 85% right in sign). RPBE met it. Trends between faces are barely tested. No measured case had a halogen, a precursor or a large ligand, or was on Mo or a silicide.", "In all 26 whole reactions that were checked against tabulated enthalpies (of metal halides, carbonyls and RuO₄), all four methods put the way from the gaseous precursor to the film too far uphill, by a mean 1.6 to 1.9 eV a molecule (47% to 57% of the mean size). Their spread doesn't show this error, and how it's shared among the steps is unknown.", "A random 162 steps were searched again on PET-MAD alone, about three times as hard and from another seed. In rev-vdW-DF2 its top was over 0.1 eV lower (about 14% of a typical barrier) in 24, and that much higher in 11. Only 10 of the lower ones were converged saddles that lead to the products, and those were at most 0.5 eV lower.", "As a test of the program alone, VASP made r²SCAN+rVV10 single points on the same structures for 1099 steps of smaller fragments without spin. Its barriers differed from our DFT code's by a mean 0.004 eV (0.6% of their mean size), and by at most 0.03."], "outcome": "On the lowest proposed path DFT couldn't converge this step's saddle, so the barrier is only an estimate, which may be too high or too low. The top is no stationary point: DFT relaxed it with its reacting coordinates held where PET-MAD's path was highest, and with springs on any other bond within the adsorbate that was about to part. Its distances from the slab were held too, as a first relaxation slid away from that point or was otherwise unsound. ", "reaction_energy_eV": {"rev-vdW-DF2": 0.31, "r²SCAN+rVV10": 0.41, "optB88-vdW": 0.24, "RPBE": 0.11, "range": "0.30 eV, 112% of their mean size (0.17 eV without RPBE)", "signs": "agree"}, "in_rev-vdW-DF2": {"apart": {"Ir(CH2CHCH2)2*": "Ir to 4 Ir; C to 1 Ir (×4)", "H*": "H to 2 Ir", "Ir(CH2CHCH2)*": "Ir to 4 Ir; C to 1 Ir (×2)", "CH3CHCH2*": "C to 1 Ir (×2)"}, "at_the_top": {"bonds_to_the_slab_Å": {"Ir1–Ir(s)": [2.46, 2.47, 2.71, 2.73], "C7–Ir(s)": [2.15], "C10–Ir(s)": [2.41], "C13–Ir(s)": [2.17], "C15–Ir(s)": [2.16, 2.31], "H16–Ir(s)": [1.82], "H18–Ir(s)": [1.96]}, "own_bonds_Å": {"Ir1–C2": 2.09, "Ir1–C5": 2.38, "C2–C5": 1.44, "C5–C7": 1.49, "C10–C13": 1.51, "C13–C15": 1.49, "C15–H16": 1.21, "C10–H18": 1.17}, "bader_charge_e": -0.27, "bader_charges_e": {"Ir1": 0.05, "C2": -0.15, "C5": -0.07, "C7": -0.11, "C10": -0.04, "C13": -0.14, "C15": -0.21}, "work_function_eV": {"clean": 5.81, "with_it": 4.28}, "d_band_centre_of_the_bonded_atoms_when_clean_eV": -2.02, "largest_move_of_a_slab_atom_Å": 0.19, "wavenumbers_cm-1": "59i 53 76 89 107 131 140 168 172 229 265 278 360 361 430 466 470 539 635 640 708 776 858 874 896 907 924 985 999 1021 1039 1074 1135 1157 1171 1218 1287 1330 1369 1377 1406 1450 1493 1902 2202 2757 2904 2915 2940 2963 2968 3026 3038 3047"}}, "run_times": ["a search for a fragment's poses with the learned potential PET-MAD (97 atoms): 1,183 s on 16 vCPUs (Intel Xeon).", "a search for a step's saddles with the learned potential PET-MAD (98 atoms): 4,978 s on 16 vCPUs (AMD EPYC).", "rev-vdW-DF2 search for a saddle and its ends in our DFT code, with the learned potential PET-MAD choosing the steps (98 atoms): 4,250 s on 16 vCPUs (Intel Xeon).", "rev-vdW-DF2 relaxation of a slab in our DFT code (80 atoms): 58 s on 16 vCPUs (Intel Xeon).", "rev-vdW-DF2 single point on a slab in our DFT code, with a search for lower electronic states, 3 runs (80 to 98 atoms): 29 to 641 s each on 16 vCPUs (AMD EPYC, Intel Xeon).", "r²SCAN+rVV10 single point on a slab in our DFT code, with a search for lower electronic states, 2 runs (80 to 98 atoms): 193 to 312 s each on 16 vCPUs (AMD EPYC).", "optB88-vdW single point on a slab in our DFT code, with a search for lower electronic states, 2 runs (80 to 98 atoms): 49 to 106 s each on 16 vCPUs (AMD EPYC).", "RPBE single point on a slab in our DFT code, with a search for lower electronic states, 2 runs (80 to 98 atoms): 56 to 59 s each on 16 vCPUs (AMD EPYC).", "searches for saddles and their ends with a learned potential, and not DFT (98 atoms): 16 s on one shared H100.", "rev-vdW-DF2 relaxation of a held top in our DFT code, with the learned potential PET-MAD choosing the steps (98 atoms): 182 s on 16 vCPUs (Intel Xeon).", "rev-vdW-DF2 force constants of an adsorbate by finite differences in our DFT code, 3 runs (98 atoms): 698 to 1,226 s each on 16 vCPUs (AMD EPYC)."]}